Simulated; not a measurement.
{"series": "CF3C(O)CC(CF)O*, on the clean faces of conductors", "what_changes": "the face", "about": "These values are gathered from the members' own records, and the series may have further members that aren't given here. A pair of members is compared in the methods that have both. The methods disagree on it if two put it in opposite orders, each by more than any stated margin, and it's otherwise too close to tell if one is within that margin. Signs are counted likewise. A percentage is null where the mean size is within the margin. Agreement between methods doesn't show that they're right.", "quantities": [{"quantity": "the energy of 2 H2O(g) + 5 CH4(g) + 4 HF(g) → CF3C(O)CC(CF)O* + 14 H2(g), in eV", "methods_and_checks": ["Plane-wave PAW DFT. rev-vdW-DF2 made the structures and vibrations, from starts that learned potentials proposed, and r²SCAN+rVV10, optB88-vdW and RPBE are single points on those structures. optB88-vdW is close kin to rev-vdW-DF2, so their agreement shows little, and RPBE has no dispersion, so it binds large fragments too weakly. A star marks what is adsorbed. Each fragment is alone in its cell on a clean face, where a film that grows is crowded and rough. Energies are electronic, with no zero-point energy unless they say so. Against 9 binding energies of H, O and small molecules on Ru, Rh and Ir, derived from measurements, the mean absolute error was 0.33 eV (29% of the mean size) in rev-vdW-DF2, 0.49 (43%) in r²SCAN+rVV10, 0.33 (29%) in optB88-vdW and 0.29 (25%) in RPBE. In rev-vdW-DF2, all of them were too strong. RPBE's error is mostly that of NH₃ and two alkanes, which it binds too weakly or not at all. In rev-vdW-DF2, 7 differences between them of over 0.2 eV (0.61 on average) were 25% off, and 100% had the right sign. So rev-vdW-DF2 missed our pass mark (0.2 eV and 25%, with differences under 50% off and 85% right in sign). Trends between faces are barely tested. No measured case had a halogen, a precursor or a large ligand, or was on Mo or a compound."], "members": [{"member": "Cu(111)", "rev-vdW-DF2": 10.93, "r²SCAN+rVV10": 11.36, "optB88-vdW": 10.65, "RPBE": 13.62}, {"member": "θ-CuAl₂(001)", "note": "It moves an atom of the slab by 0.89 Å, so it doesn't simply lie on the face as that was cut. In DFT 1 of its 4 starts didn't stay whole, and the lowest of those became CC(O)CC(CF3)O* + F*, so this minimum may be a high and short-lived one, whose energy is no guide to how strongly the face binds it.", "rev-vdW-DF2": 7.44, "r²SCAN+rVV10": 8.18, "optB88-vdW": 6.84, "RPBE": 9.94}, {"member": "θ-CuAl₂(101)", "rev-vdW-DF2": 8.52, "r²SCAN+rVV10": 9.34, "optB88-vdW": 8.06, "RPBE": 11.22}], "agreement": {"margin": 0.05, "all methods but RPBE": {"on_each_member's_sign": {"agree": 3, "disagree": 0}, "on_each_pair's_order": {"agree": 3, "disagree": 0}}, "all methods": {"on_each_member's_sign": {"agree": 3, "disagree": 0}, "on_each_pair's_order": {"agree": 3, "disagree": 0}}, "r²SCAN+rVV10 against rev-vdW-DF2": {"on_each_member's_sign": {"agree": 3, "disagree": 0}, "on_each_pair's_order": {"agree": 3, "disagree": 0}, "mean_difference": 0.663, "mean_absolute_difference_as_percent_of_the_mean_size": 7.4, "mean_absolute_difference_in_changes_between_members_as_percent_of_their_mean_size": 11.2}, "optB88-vdW against rev-vdW-DF2": {"on_each_member's_sign": {"agree": 3, "disagree": 0}, "on_each_pair's_order": {"agree": 3, "disagree": 0}, "mean_difference": -0.447, "mean_absolute_difference_as_percent_of_the_mean_size": 5.0, "mean_absolute_difference_in_changes_between_members_as_percent_of_their_mean_size": 9.2}, "RPBE against rev-vdW-DF2": {"on_each_member's_sign": {"agree": 3, "disagree": 0}, "on_each_pair's_order": {"agree": 3, "disagree": 0}, "mean_difference": 2.63, "mean_absolute_difference_as_percent_of_the_mean_size": 29.3, "mean_absolute_difference_in_changes_between_members_as_percent_of_their_mean_size": 5.7}}}]}